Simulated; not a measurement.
{"formula": "V2AlC", "space_group": "P6_3/mmc", "property": "the thermal expansion, the Grüneisen parameter, and the volume and bulk modulus when warm", "method": {"name": "quasi-harmonic phonons, starting from the crystal as relaxed in r²SCAN", "program": "The DFT code; the learned potential PET-OMAD; the learned potential PET-MAD; the learned potential PET-OMat", "settings": {"functional": "r2SCAN", "axes": false}, "run_in": "r²SCAN", "by_quantity": ["bulk modulus: r²SCAN, Reuss's bound at 300 K", "Grüneisen parameter: r²SCAN, quasi-harmonic to first order, at 300 K", "heat capacity: r²SCAN, quasi-harmonic to first order, at constant pressure, with the electrons' part, if any, at 300 K", "linear thermal expansion: r²SCAN, quasi-harmonic to first order, at 300 K; a mean over directions", "mean linear thermal expansion: r²SCAN, quasi-harmonic to first order; a mean over directions"], "in_general": "Phonons at a few wavevectors are calculated with the crystal pulled and pushed, after relaxing it in the chosen functional. Grüneisen's relation gives the expansion, at the volume of 0 K. Further anharmonicity and magnetic disorder are left out. For 50 simple crystals at 300 K, PBEsol and r²SCAN were typically 5–10% off measurement, and one time in ten a quarter off (Adachi, 2009; Corruccini and Gniewek, 1961; others). The DFT code gives the forces and stresses. Our own scripts take the compliance and the phonons by finite differences, and sum over the modes. Learned potentials, on structures that they relaxed, usually guide the choice of wavevectors and swelling.", "caveats": ["Learned potentials only chose its wavevectors and screened its stability.", "This first-order formula was chosen here over the full quasi-harmonic one because it matched measured expansions better, and this crystal may have been among those compared."]}, "structure": {"cell": {"a": 2.885, "c": 13.116}, "sites": [["V", "4f", "1/3", "2/3", 0.5856], ["Al", "2c", "1/3", "2/3", 0.25], ["C", "2a", 0, 0, 0]], "relaxed_in": "r²SCAN", "starting_structure": "a calculated one from the Materials Project"}, "values": {"mean_linear_thermal_expansion_at_300_K_by_r²SCAN_in_10⁻⁶/K": 6.9, "mean_linear_thermal_expansion_from_300_to_1000_K_by_r²SCAN_in_10⁻⁶/K": 8.4, "mean_Grüneisen_parameter_at_300_K_by_r²SCAN": 1.39, "thermal_pressure_coefficient_at_300_K_by_r²SCAN_in_MPa/K": 3.75, "Reuss_bulk_modulus_at_300_K_by_r²SCAN_in_GPa": "178.4 (and 185.3 at 0 K without vibrations)", "heat_capacity_at_constant_pressure_at_300_K_by_r²SCAN_in_J/(K·mol_of_atoms)": 19.5, "volume_at_300_K_with_vibrations_by_r²SCAN_in_Å³_per_atom": "11.94 (and 11.82 without them)", "mean_linear_thermal_expansion_at_300_K_in_the_full_quasi-harmonic_approximation_by_r²SCAN_in_10⁻⁶/K": 7.1, "share_of_the_positive_part_of_the_expansion_at_300_K_that_modes_with_a_negative_Grüneisen_parameter_cancel_by_r²SCAN_in_%": 0}, "notes_on_the_results": {"notes": ["Thermal expansion, quasi-harmonic to first order, in the DFT code with r²SCAN. The phonons are frozen waves at 2 special wavevectors, in supercells of up to 32 atoms, with the crystal pulled and pushed by up to 0.8%. The wavevectors were chosen by the learned potentials PET-OMAD and PET-MAD, which give 7.9 and 8.4 × 10⁻⁶/K for the mean coefficient, on structures that the potentials relaxed and DFT didn't. In our tests such a set typically missed a denser one's mean coefficient by 1%, and one time in ten by 4%.", "At 300 K the mean linear coefficient is 6.9 × 10⁻⁶/K. The mean coefficient is 2.3 at 100 K, 5.4 at 200 K, 7.7 at 400 K, 8.1 at 500 K, 8.6 at 700 K, 9.0 at 1000 K and 9.3 at 1300 K, and averages 8.4 from 300 to 1000 K. The modes and the stiffness are kept as at 0 K, so a real crystal's coefficient usually rises further when hot.", "At 300 K the coefficient is the mean Grüneisen parameter, 1.39, times the heat capacity, 2.69 J/(K cm³), over three times the bulk modulus, 180.7 GPa by Reuss's bound, all at the volume that zero-point motion gives at 0 K. The first two multiply to the thermal pressure coefficient, by which the pressure rises at fixed volume: 3.75 MPa/K. The full quasi-harmonic approximation, which lets the crystal soften as it swells and here, as a simplification, takes each frequency as a straight line in the strain, gives 7.1 × 10⁻⁶/K, which is no surer.", "The lowest third of the modes, at 218 cm⁻¹ on average and with 67% of their kinetic energy on V, have a Grüneisen parameter of 1.26, and add 2.5 × 10⁻⁶/K to the mean coefficient. For the middle third (304 cm⁻¹, 57% on V) those are 1.61 and 2.9, and for the highest (599 cm⁻¹, 70% on C) 1.24 and 1.4. In our test, a finer set of wavevectors typically moved such a parameter by under 0.1, but by up to 0.4, and a frequency by up to 6%. The electrons add 0.2 × 10⁻⁶/K to the mean coefficient. No mode at these wavevectors has a negative Grüneisen parameter.", "Zero-point motion changes the static crystal's volume by +0.67%, and warming to 300 K by a further +0.33%, which makes 11.94 Å³ per atom. That takes the bulk modulus from the static crystal's 185.3 GPa to 178.4. The heat capacity at 300 K is 19.3 J/(K·mol of atoms) at constant volume, and 19.5 at constant pressure. Of each, 0.4 is the electrons'.", "The calculated modes' frequencies follow, in cm⁻¹ at the volume of 0 K, with each one's Grüneisen parameter under an even pressure in brackets. At q = (1/4, 0, 0), which stands for 50.0% of the zone: 149 (0.78), 159 (0.89), 169 (1.33), 184 (1.46), 188 (1.20), 217 (1.13), 222 (1.85), 239 (1.48), 257 (1.09), 260 (1.25), 263 (1.35), 267 (1.43), 279 (1.69), 299 (1.62), 322 (1.71), 352 (2.12), 364 (1.35), 367 (1.74), 2 × 653 (1.08), 678 (0.99), 679 (0.99), 684 (1.01), 685 (1.01). At q = (1/4, 1/4, 0), which stands for 50.0% of the zone: 200 (0.84), 229 (1.27), 245 (1.65), 252 (1.38), 257 (1.06), 257 (1.51), 276 (1.35), 279 (1.73), 281 (1.64), 285 (1.44), 304 (1.29), 311 (1.09), 330 (1.75), 334 (1.88), 336 (1.87), 355 (1.89), 359 (1.65), 371 (1.45), 647 (1.12), 649 (1.11), 683 (1.08), 684 (1.07), 712 (1.13), 713 (1.12). Here q is in the reciprocal axes of the conventional cell.", "In DFT the crystal is stable at the wavevectors that were calculated, near the volume that zero-point motion gives it, and hasn't been tested elsewhere. The electrons are smeared by 0.25 eV, which can hide an instability that comes from states near the Fermi level. The crystal is stable throughout the zone in the learned potentials PET-OMAD, PET-MAD and PET-OMat, on structures that the potentials relaxed and DFT didn't. Left out are defects, melting and other changes of phase, and any anharmonicity beyond the modes' shift with strain."], "on_the_method": {"caveats": ["The wavevectors were chosen by the learned potentials PET-OMAD and PET-MAD, which give 7.9 and 8.4 × 10⁻⁶/K for the mean coefficient, on structures that the potentials relaxed and DFT didn't. In our tests such a set typically missed a denser one's mean coefficient by 1%, and one time in ten by 4%.", "For the middle third (304 cm⁻¹, 57% on V) those are 1.61 and 2.9, and for the highest (599 cm⁻¹, 70% on C) 1.24 and 1.4. In our test, a finer set of wavevectors typically moved such a parameter by under 0.1, but by up to 0.4, and a frequency by up to 6%."]}}, "run_times": {"this_calculation": ["The learned potential PET-OMAD, relaxation, and quasi-harmonic phonons in supercells (8-atom unit cell): 93 s on 4 vCPUs (AMD EPYC).", "The learned potential PET-MAD, relaxation, and quasi-harmonic phonons in supercells (8-atom unit cell): 98 s on 4 vCPUs (AMD EPYC).", "The learned potential PET-OMat, relaxation, and quasi-harmonic phonons in supercells (8-atom unit cell): 96 s on 4 vCPUs (AMD EPYC).", "r²SCAN single point, 10 runs (8 atoms, 1,156 k-points): 14 to 22 s each on 4 vCPUs (Intel Xeon), summing to 2.9 min.", "r²SCAN single point, 16 runs (32 atoms, 72 k-points): 23 s to 2.6 min each on 16 vCPUs, summing to 16 min.", "Together these used 4.8 vCPU-hours."]}}